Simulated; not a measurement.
{"material": "WTe₂ on Mo₀.₇₅W₀.₂₅Se₂", "family": "stacked monolayers of transition-metal dichalcogenides", "design": {"first": "Mo0.75W0.25Se2", "second": "WTe2"}, "what": "The band offsets of one monolayer on another. The barrier for an electron is the second sheet's conduction edge less the first's, and for a hole the first's valence edge less the second's. Where a sheet's two faces are of different elements, the one named last faces the other sheet. A polar sheet's free structure may be given either way up. No sheet's stability was tested. Structures are Cartesian, in Å.", "method": "Each free sheet is relaxed in r²SCAN+rVV10 within its structure type, after a rough relaxation in PBEsol. Its band edges against the vacuum are HSE06's, with r²SCAN's shift by spin–orbit coupling. A slightly strained common cell, relaxed in r²SCAN+rVV10, adds the dipole that joining makes. It stands for a twisted or incommensurate stack, on which the spacing and binding depend. The sheets' mixing of states and screening of each other are left out, as are excitons, and an alloy is one ordered cell. All is in VASP, without spin polarisation.", "check_against_measurements": {"summary": "Five measured barriers for electrons, all between dichalcogenides of Mo, W or Pt, were missed by 0.07 eV on average, and the difference between two that share a sheet by 0.13 eV, against 0.29 for predicting no change. Three are differences of excitons' energies that neglect their binding, so are probably too small (Baranowski 2017, Catanzaro 2023, Zhao 2024), one is converted from a valence offset (Li 2021, with Goryca 2019's gaps), and the only one from tunnelling spectra was missed by 0.26 eV (Zhang 2025). No polar sheet, no sheet of Zr, Hf or Pd, and no gap or binding energy was checked.", "properties": {"barrier for electrons": {"bar": "missed, with only five measured junctions and four independent changes, where it asks for six of each (their error in a change was 0.13 eV, against 0.29 for predicting none)", "least_change_taken_as_resolved": "0.3 eV"}}, "failed": {"barrier for holes": "an error in a change of 1.12 eV, against a bar of 0.35 and 1.07 for predicting no change, mostly through three doubtful measurements among nine"}}, "warnings": ["This is the prismatic form of WTe₂. The monolayer that is grown has the distorted 1T′ structure instead, with a far smaller gap (Tang et al., arXiv:1703.03151)."], "caution": "Some of these results are doubtful; see the notes after them.", "first": {"name": "Mo0.75W0.25Se2", "formula": "Mo3WSe8", "structure_type": "trigonal prisms, with the metals ordered in a 2×2 cell", "edges_against_the_facing_vacuum_eV": {"r2SCAN": {"valence": -5.492, "conduction": -3.923}, "HSE06": {"valence": -5.688, "conduction": -3.773}, "HSE06_with_spin_orbit_shift": {"valence": -5.556, "conduction": -3.78}}, "edges_in_this_cell's_zone": ["K", "K"], "gap_eV": 1.776, "least_direct_gap_eV": 1.776, "vacuum_rise_from_far_to_facing_side_eV": -0.0, "before_relaxing": {"symbols": ["Se", "Mo", "Se", "Se", "Mo", "Se", "Se", "Mo", "Se", "Se", "W", "Se"], "cell": [[6.7072, 0.0, 0.0], [-3.3536, 5.808606, 0.0], [0.0, 0.0, 17.349461]], "positions": [[-0.0, 1.936202, 7.0], [0.0, 0.0, 8.674731], [-0.0, 1.936202, 10.349461], [-1.6768, 4.840505, 7.0], [-1.6768, 2.904303, 8.674731], [-1.6768, 4.840505, 10.349461], [3.3536, 1.936202, 7.0], [3.3536, 0.0, 8.674731], [3.3536, 1.936202, 10.349461], [1.6768, 4.840505, 7.0], [1.6768, 2.904303, 8.674731], [1.6768, 4.840505, 10.349461]]}, "relaxed": {"symbols": ["Se", "Mo", "Se", "Se", "Mo", "Se", "Se", "Mo", "Se", "Se", "W", "Se"], "cell": [[6.615529, 0.0, 0.0], [-3.307764, 5.729216, 0.0], [0.0, 0.0, 17.323961]], "positions": [[0.001049, 1.910344, 7.00189], [-3.303195, 5.726578, 8.661981], [0.001049, 1.910344, 10.322072], [-1.653882, 4.774347, 7.0], [-1.653882, 2.869885, 8.661981], [-1.653882, 4.774347, 10.323961], [3.306716, 1.910344, 7.00189], [-0.00457, 5.726578, 8.661981], [3.306716, 1.910344, 10.322072], [1.653882, 4.773136, 7.00189], [1.653882, 2.864608, 8.661981], [1.653882, 4.773136, 10.322072]]}}, "second": {"name": "WTe2", "formula": "WTe2", "structure_type": "trigonal prisms, like MoS₂", "edges_against_the_facing_vacuum_eV": {"r2SCAN": {"valence": -4.834, "conduction": -3.668}, "HSE06": {"valence": -4.999, "conduction": -3.532}, "HSE06_with_spin_orbit_shift": {"valence": -4.718, "conduction": -3.578}}, "edges_in_this_cell's_zone": ["K", "K"], "gap_eV": 1.139, "least_direct_gap_eV": 1.139, "vacuum_rise_from_far_to_facing_side_eV": -0.0, "before_relaxing": {"symbols": ["Te", "W", "Te"], "cell": [[3.6025, 0.0, 0.0], [-1.80125, 3.119857, 0.0], [0.0, 0.0, 17.598054]], "positions": [[-0.0, 2.079904, 7.0], [0.0, 0.0, 8.799027], [-0.0, 2.079904, 10.598054]]}, "relaxed": {"symbols": ["Te", "W", "Te"], "cell": [[3.541878, 0.0, 0.0], [-1.770939, 3.067357, 0.0], [0.0, 0.0, 17.598324]], "positions": [[-0.0, 2.044904, 7.0], [-0.0, 0.0, 8.799162], [-0.0, 2.044904, 10.598324]]}}, "alignment": "type II, with electrons in Mo₀.₇₅W₀.₂₅Se₂ and holes in WTe₂, 0.99 eV apart", "barriers_from_first_into_second_eV": {"electron": 0.15, "hole": -0.787}, "stack": {"principal_strains": [[-0.0173, -0.0173], [0.0182, 0.0182]], "spacing_A": 3.726, "rigid_binding_meV_per_A2": 17.33, "rise_of_second_sheet_by_the_dipole_eV": -0.052, "before_relaxing": {"symbols": ["Se", "Mo", "Se", "Se", "Mo", "Se", "Se", "Mo", "Se", "Se", "W", "Se", "Se", "Mo", "Se", "Se", "Mo", "Se", "Se", "Mo", "Se", "Se", "W", "Se", "Se", "Mo", "Se", "Se", "Mo", "Se", "Se", "Mo", "Se", "Se", "W", "Se", "Se", "Mo", "Se", "Se", "Mo", "Se", "Se", "Mo", "Se", "Se", "W", "Se", "Te", "W", "Te", "Te", "W", "Te", "Te", "W", "Te", "Te", "W", "Te", "Te", "W", "Te", "Te", "W", "Te", "Te", "W", "Te", "Te", "W", "Te", "Te", "W", "Te", "Te", "W", "Te", "Te", "W", "Te", "Te", "W", "Te", "Te", "W", "Te"], "cell": [[13.00278, 0.0, 0.0], [-6.501389, 11.260739, 0.0], [0.0, 0.0, 24.351285]], "positions": [[0.001031, 1.877385, 7.00189], [-3.246204, 5.627777, 8.661981], [0.001031, 1.877385, 10.322072], [-1.625347, 4.691975, 7.0], [-1.625347, 2.820371, 8.661981], [-1.625347, 4.691975, 10.323961], [3.249665, 1.877385, 7.00189], [-0.004491, 5.627777, 8.661981], [3.249665, 1.877385, 10.322072], [1.625347, 4.690785, 7.00189], [1.625347, 2.815185, 8.661981], [1.625347, 4.690785, 10.322072], [-3.249664, 7.507754, 7.00189], [-6.496899, 11.258147, 8.661981], [-3.249664, 7.507754, 10.322072], [-4.876042, 10.322344, 7.0], [-4.876042, 8.45074, 8.661981], [-4.876042, 10.322344, 10.323961], [-0.00103, 7.507754, 7.00189], [-3.255186, 11.258147, 8.661981], [-0.00103, 7.507754, 10.322072], [-1.625347, 10.321154, 7.00189], [-1.625347, 8.445554, 8.661981], [-1.625347, 10.321154, 10.322072], [6.502421, 1.877385, 7.00189], [3.255186, 5.627777, 8.661981], [6.502421, 1.877385, 10.322072], [4.876043, 4.691975, 7.0], [4.876043, 2.820371, 8.661981], [4.876043, 4.691975, 10.323961], [9.751055, 1.877385, 7.00189], [6.496899, 5.627777, 8.661981], [9.751055, 1.877385, 10.322072], [8.126738, 4.690785, 7.00189], [8.126738, 2.815185, 8.661981], [8.126738, 4.690785, 10.322072], [3.251727, 7.507754, 7.00189], [0.004491, 11.258147, 8.661981], [3.251727, 7.507754, 10.322072], [1.625348, 10.322344, 7.0], [1.625348, 8.45074, 8.661981], [1.625348, 10.322344, 10.323961], [6.50036, 7.507754, 7.00189], [3.246205, 11.258147, 8.661981], [6.50036, 7.507754, 10.322072], [4.876043, 10.321154, 7.00189], [4.876043, 8.445554, 8.661981], [4.876043, 10.321154, 10.322072], [7.311498, 5.944739, 17.351285], [7.811605, 7.965896, 15.552123], [7.311498, 5.944739, 13.752961], [8.311711, 2.479896, 17.351285], [8.811818, 4.501053, 15.552123], [8.311711, 2.479896, 13.752961], [2.810536, 10.275792, 17.351285], [9.812032, 1.036211, 15.552123], [2.810536, 10.275792, 13.752961], [3.810749, 6.810949, 17.351285], [4.310856, 8.832107, 15.552123], [3.810749, 6.810949, 13.752961], [4.810963, 3.346107, 17.351285], [5.31107, 5.367264, 15.552123], [4.810963, 3.346107, 13.752961], [-0.690213, 11.142003, 17.351285], [6.311283, 1.902421, 15.552123], [-0.690213, 11.142003, 13.752961], [0.310001, 7.67716, 17.351285], [0.810108, 9.698318, 15.552123], [0.310001, 7.67716, 13.752961], [1.310214, 4.212317, 17.351285], [1.810321, 6.233475, 15.552123], [1.310214, 4.212317, 13.752961], [2.310428, 0.747474, 17.351285], [2.810535, 2.768632, 15.552123], [2.310428, 0.747474, 13.752961], [-3.190748, 8.543371, 17.351285], [-2.690641, 10.564528, 15.552123], [-3.190748, 8.543371, 13.752961], [-2.190534, 5.078528, 17.351285], [-1.690427, 7.099686, 15.552123], [-2.190534, 5.078528, 13.752961], [11.81246, 1.613685, 17.351285], [-0.690214, 3.634843, 15.552123], [11.81246, 1.613685, 13.752961], [6.311284, 9.409581, 17.351285], [0.31, 0.17, 15.552123], [6.311284, 9.409581, 13.752961]]}, "relaxed": {"symbols": ["Se", "Mo", "Se", "Se", "Mo", "Se", "Se", "Mo", "Se", "Se", "W", "Se", "Se", "Mo", "Se", "Se", "Mo", "Se", "Se", "Mo", "Se", "Se", "W", "Se", "Se", "Mo", "Se", "Se", "Mo", "Se", "Se", "Mo", "Se", "Se", "W", "Se", "Se", "Mo", "Se", "Se", "Mo", "Se", "Se", "Mo", "Se", "Se", "W", "Se", "Te", "W", "Te", "Te", "W", "Te", "Te", "W", "Te", "Te", "W", "Te", "Te", "W", "Te", "Te", "W", "Te", "Te", "W", "Te", "Te", "W", "Te", "Te", "W", "Te", "Te", "W", "Te", "Te", "W", "Te", "Te", "W", "Te", "Te", "W", "Te"], "cell": [[13.00278, 0.0, 0.0], [-6.501389, 11.260739, 0.0], [0.0, 0.0, 24.646301]], "positions": [[-0.00038, 1.876393, 7.002036], [-3.246131, 5.626723, 8.682315], [0.002101, 1.877531, 10.364736], [-1.625215, 4.691639, 7.0], [-1.624582, 2.818539, 8.682615], [-1.622311, 4.689639, 10.362048], [3.251356, 1.876521, 7.002022], [-0.003665, 5.627803, 8.679432], [3.252598, 1.879077, 10.367613], [1.625494, 4.692597, 7.001326], [1.626248, 2.815662, 8.682795], [1.627285, 4.695872, 10.359211], [-3.251426, 7.50685, 7.001846], [-6.497167, 11.258222, 8.684383], [-3.250878, 7.50303, 10.363349], [-4.875981, 10.32226, 7.000901], [-4.876199, 8.449889, 8.684175], [-4.875526, 10.321884, 10.369688], [0.000448, 7.506907, 7.000799], [-3.255408, 11.258852, 8.684254], [-0.001342, 7.505623, 10.357986], [-1.625686, 10.323042, 7.00212], [-1.626533, 8.445248, 8.681841], [-1.627677, 10.321715, 10.36555], [6.500797, 1.876628, 7.002708], [3.255506, 5.629506, 8.681622], [6.500218, 1.87688, 10.370236], [4.876403, 4.692038, 7.000809], [4.876308, 2.820771, 8.684565], [4.876995, 4.694644, 10.369017], [9.752649, 1.876261, 7.002108], [6.498216, 5.628478, 8.684383], [9.753115, 1.875286, 10.368176], [8.126698, 4.69241, 7.002451], [8.126989, 2.814421, 8.684941], [8.128693, 4.690349, 10.367999], [3.250264, 7.507192, 7.001695], [0.002584, 11.258536, 8.683905], [3.247537, 7.509357, 10.362032], [1.625326, 10.322437, 7.000622], [1.624264, 8.450776, 8.681045], [1.6211, 10.322454, 10.367526], [6.502035, 7.506921, 7.002071], [3.246116, 11.258061, 8.684283], [6.501891, 7.506596, 10.367837], [4.875995, 10.322952, 7.002378], [4.876183, 8.446165, 8.683992], [4.874745, 10.32365, 10.36729], [7.31171, 5.944822, 17.645877], [7.811006, 7.966241, 15.868352], [7.310748, 5.944282, 14.089775], [8.311828, 2.479843, 17.645724], [8.810149, 4.501188, 15.86968], [8.310112, 2.480722, 14.088245], [2.810406, 10.275786, 17.645905], [9.812429, 1.036458, 15.869374], [2.81241, 10.27637, 14.091065], [3.810599, 6.810894, 17.646301], [4.311349, 8.831615, 15.869003], [3.813258, 6.807269, 14.092886], [4.810878, 3.345942, 17.645987], [5.310885, 5.365954, 15.869833], [4.811625, 3.343454, 14.089065], [-0.690249, 11.141848, 17.645847], [6.311494, 1.902697, 15.869849], [-0.687177, 11.144351, 14.090072], [0.309989, 7.677243, 17.646262], [0.810421, 9.698804, 15.8696], [0.312342, 7.678637, 14.096854], [1.310001, 4.212184, 17.646229], [1.810865, 6.23323, 15.870055], [1.308455, 4.20919, 14.095607], [2.310429, 0.747432, 17.645593], [2.811346, 2.767688, 15.869411], [2.310133, 0.747412, 14.089742], [-3.190722, 8.543375, 17.645662], [-2.690259, 10.565105, 15.868579], [-3.190184, 8.546665, 14.091965], [-2.190501, 5.078692, 17.646136], [-1.690441, 7.100398, 15.869853], [-2.194226, 5.080298, 14.094545], [11.81259, 1.613702, 17.645736], [-0.690947, 3.635181, 15.870028], [11.809144, 1.613697, 14.091109], [6.311333, 9.409573, 17.645501], [0.309664, 0.169582, 15.867954], [6.311579, 9.409066, 14.089206]]}}, "notes_on_the_results": {"warnings": ["One barrier is too near zero for this method to settle the type of alignment."]}, "run_times": ["r²SCAN+rVV10 relaxation of a free sheet in VASP, on 5×5 k-points (12 atoms): 1,054 s on 16 vCPUs (AMD EPYC).", "r²SCAN and HSE06 bands of a free sheet in VASP, on 6×6 k-points (12 atoms): 244 s on 60 vCPUs (AMD EPYC).", "r²SCAN bands of a free sheet with spin–orbit coupling in VASP, on 6×6 k-points (12 atoms): 216 s on 60 vCPUs (AMD EPYC).", "r²SCAN+rVV10 relaxation of a free sheet in VASP, on 9×9 k-points (3 atoms): 290 s on 16 vCPUs (Intel Xeon).", "r²SCAN and HSE06 bands of a free sheet in VASP, on 18×18 k-points (3 atoms): 364 s on 16 vCPUs (AMD EPYC).", "r²SCAN bands of a free sheet with spin–orbit coupling in VASP, on 36×36 k-points (3 atoms): 452 s on 16 vCPUs (AMD EPYC).", "r²SCAN+rVV10 search for the stack's spacing in VASP, on 2×2 k-points (87 atoms): 2,716 s on 60 vCPUs (Intel Xeon).", "r²SCAN+rVV10 relaxation of the stack in VASP, on 2×2 k-points (87 atoms): 2,262 s on 60 vCPUs (Intel Xeon).", "r²SCAN+rVV10 energy and dipole of the stack in VASP, on 2×2 k-points (87 atoms): 836 s on 60 vCPUs (Intel Xeon).", "r²SCAN+rVV10 energy and dipole of the stack's lower sheet in VASP, on 2×2 k-points (48 atoms): 418 s on 60 vCPUs (Intel Xeon).", "r²SCAN+rVV10 energy and dipole of the stack's upper sheet in VASP, on 2×2 k-points (39 atoms): 511 s on 60 vCPUs (AMD EPYC)."]}